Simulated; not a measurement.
{"formula": "BaIrN", "space_group": "P4_2/mmc", "property": "Mössbauer parameters", "of": {"nucleus": "193Ir"}, "method": {"name": "r²SCAN", "program": "dft", "known_error": "These runs use's own PAW data, which differ from the ground state's."}, "notes": ["Spin–orbit coupling is left out, which can move the gradients at and beside Ir. In our tests it moved some heavy elements' by next to nothing, and Bi's in Bi₂Se₃ by over half."], "structure": {"cell": {"a": 3.777, "c": 8.717}, "sites": [["Ba", "2e", 0, 0, 0.25], ["Ir", "2b", 0.5, 0.5, 0], ["N", "2c", 0, 0.5, 0]], "relaxed_in": "r²SCAN", "starting_structure": "a calculated one from the Open Quantum Materials Database"}, "values": {"sites": {"Ir": {"isomer_shift_mm_per_s": 1.92, "quadrupole_splitting_mm_per_s": -8.67, "Vzz_1e21_V_per_m2": -56.1, "asymmetry": 0.13, "Vzz_axis": "at right angles to c (towards a neighbouring N)"}}}, "ground_state": {"method": "r²SCAN", "program": "dft", "energy_above_hull_meV_per_atom": 47, "magnetic_order": "none"}, "notes_on_the_results": {"notes": ["The parameters are for atoms at rest. Velocities are for the γ ray of 73 keV. The splitting has the sign of eQVzz, for the ground level's tabulated quadrupole moment Q of +751 mb (Stone, IAEA, INDC(NDS)-0833, 2021).", "By Löwdin's projections in the DFT code, Ir's d orbitals hold 7.75 electrons, and dxy + dx²−y² − (dxz + dyz)/2 − dz² is +1.02, with z along the axis of Vzz. These counts move charge from anions to cations, so they compare only between sites with like neighbours, and to about 0.03 electron. A positive imbalance makes Vzz more positive, but uneven p orbitals, which aren't counted, often outweigh it.", "The isomer shift is against Ir metal, from the density at the nucleus by a straight line that is fitted to the measured shifts of 7 sites. So few sites make the known error itself unsure, and five of them are complex ions, which we calculated in salts of our own choice.", "The remaining notes are on the crystal's structure and ground state.", "The crystal lies 47 meV per atom above another structure of this formula, one from our own calculations in space group P4/mmm."]}, "run_times": {"this_property": ["r²SCAN single point with electric field gradients (6 atoms, 3,150 k-points): 54 s on 4 vCPUs (Intel Xeon).", "r²SCAN single point with electric field gradients on a coarser k-mesh as a check (6 atoms, 1,440 k-points): 11 s on 4 vCPUs (Intel Xeon).", "r²SCAN single point (6 atoms, 648 k-points): 11 s on 4 vCPUs (AMD EPYC).", "Together these used 5.1 vCPU-minutes."]}}